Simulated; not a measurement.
{"formula": "MgAlVS4", "space_group": "Imma", "property": "magnetic ordering temperature, exchange couplings and magnons", "method": {"name": "r²SCAN fit to collinear orders' energies, with a classical Monte Carlo", "program": "The DFT code and UppASD 6.0.2", "known_error": "On insulators in our tests, it came within a quarter of the measured ordering temperature for 8 of 17, and was mostly too high."}, "notes": ["The couplings are from the energies of collinear orders, with the relaxed crystal held. 14 runs were made, in cells of up to 28 atoms. The k-meshes have 32 to 72 points.", "The Curie–Weiss temperature is much rougher than an ordering temperature, and can have the wrong sign where couplings compete.", "With the same couplings, quantum spins S would have mean-field and Curie–Weiss temperatures (S + 1)/S times as large as these classical ones.", "The remaining notes are on the crystal's structure and ground state.", "r²SCAN can choose the wrong magnetic order, or give one to a crystal that really has none."], "caution": "Some of these results are doubtful; see the notes after them.", "values": {"neel_temperature_K": null}, "structure": {"cell": {"a": 7.127, "b": 7.147, "c": 10.489}, "sites": [["Mg", "4e", 0, 0.25, 0.6221], ["Al", "4a", 0, 0, 0], ["V", "4c", 0.25, 0.25, 0.25], ["S", "8h", 0, 0.0161, 0.2329], ["S", "8i", 0.2269, 0.25, 0.0132]], "relaxed_in": "r²SCAN", "starting_structure": "a calculated one from the Alexandria database"}, "ground_state": {"method": "r²SCAN", "program": "dft", "energy_above_hull_meV_per_atom": 38, "magnetic_order": "antiferromagnetic"}, "notes_on_the_results": {"notes": ["The fit is too poor for any of the figures below to be given as a value. Such a misfit comes from couplings of more than two spins, from orbitals that are filled differently in different orders, or from longer couplings than could be fitted.", "They are fitted to E = −Σ J e·e over pairs of unit vectors, so a positive J favours parallel spins. There are 6 couplings, out to 7.3 Å, which take in those of longer bonds. Of the couplings, 4 are too small to tell from none, and taken as none. The fit misses the energies by 0.74 meV per spin, where those energies span 8.9 meV per spin. The spins are V 2.0 μB, by the orders' net moments.", "The chief couplings in meV, each with the first atom's number of such neighbours and how their spins lie: V–V −1.03 (4 at 6.35 Å, opposed), −1.19 (4 at 7.28 Å, opposed).", "All of one atom's couplings add up to: V +8.90 meV. In such a sum each counts as positive where it favours this order. In the model, parallel spins lie 8.9 meV per spin above this order, with the structure held.", "In the model this order is stable against every small turn, so no spiral, canting or other order lies lower.", "In a classical Monte Carlo (UppASD) it orders at 27 K, against 34 K in mean field. The Curie–Weiss temperature is −34 K for these classical spins.", "Magnons, by UppASD's linear spin-wave theory without anisotropy: their band is 8.9 meV wide, and long waves travel at 7.1 km/s in the fastest direction and 3.5 in the slowest.", "The remaining notes are on the crystal's structure and ground state.", "In rougher runs, whose k-points may differ, another magnetic order lies only 3.7 meV per V above the one that is given, and has a gap in r²SCAN that is about 0.3 eV wider.", "Calculated moments can open a gap as narrow as this crystal's in one that is really a metal, as r²SCAN's do in TaSe₂, though a real gap may also be wider."]}, "run_times": {"this_property": ["r²SCAN single point, 12 runs (28 atoms, spin-polarised): from 8 s to 21 s (both of those: 32 k-points) on 16 vCPUs (AMD EPYC), summing to 3.1 min.", "r²SCAN single point, 2 runs (14 atoms, 72 k-points, spin-polarised): 17 to 22 s each on 4 vCPUs (AMD EPYC).", "UppASD, classical Heisenberg Monte Carlo temperature scan with the model's ground state and spin waves (4 spins and 16 couplings per cell, supercells of some thousands of spins): 35 s on 16 vCPUs (AMD EPYC).", "Together these used 62 vCPU-minutes."]}}